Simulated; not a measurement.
{"formula": "C14H13Cl2NO4", "space_group": "P-1", "property": "relaxed structure and formation energy", "method": {"name": "r²SCAN+rVV10", "program": "dft", "known_error": "On molecular and organic crystals with hydrogen in our tests, none with a Hubbard U, it put 14 formation energies 0.1 eV per atom below their measured enthalpies, and made volumes 5% too small, on average. Its competing phases and elements may have used any of our builds. Put on one zero, their energies agreed within 0.13 meV per atom in nine of ten, but about one magnetic run in fifty ended in another state."}, "notes": ["The hull is built from a list of measured and predicted phases of these elements, in the same method. Most of those were relaxed by a learned potential and then loosely by DFT, which in a few left the potential's cell as it was.", "The formation energy leaves out zero-point energy, which matters with so much hydrogen, and in our tests those of compounds rich in N–H bonds lay 0.06 to 0.19 eV per atom below their measured enthalpies.", "The cohesive energy is relative to free atoms, and not to free molecules.", "An organic compound can lie far above the hull and still keep, since its bonds change only over high barriers.", "The groups are judged by their atoms' distances, and leave out bonds to metals.", "A label such as C1 counts that element's sites, in the structure's order.", "The formation energy is relative to graphite, H₂ molecules, O₂ molecules, N₂ molecules and Cl₂ molecules.", "Our list of phases has no other structure of this formula, so none was compared.", "In a crystal of molecules, the gap in r²SCAN+rVV10 was typically 35 to 45% narrower than by G₀W₀ in our tests."], "caution": "Some of these results are doubtful; see the notes after them.", "values": {"formation_energy_eV_per_atom": -0.221, "energy_above_hull_meV_per_atom": 334, "cohesive_energy_eV_per_atom": 4.84, "band_gap_eV": 4.31, "gap_is_direct": false, "least_direct_gap_eV": 4.32, "density_g_per_cm3": 1.59, "volume_Å3_per_atom": 10.17, "magnetic_order": "none", "covalent_groups_of_non_metals_per_formula_unit": {"C14H13Cl2NO4": 1}, "dimensions_of_bonding": 0, "is_polar": false, "nearest_neighbours_Å": {"H–O": 0.99, "H–N": 1.02, "C–H": 1.08, "C–O": 1.21, "C–C": 1.33, "C–N": 1.46, "C–Cl": 1.74}, "neighbours": {"C1, C2 and C3": "1 H at 1.08 to 1.09 Å and 2 C at 1.39 Å (C–C–C 119 to 120°)", "C4 and C7": "1 H at 1.08 Å and 2 C (1 at 1.33 and 1 at 1.50 Å) (C–C–C 109 to 110°)", "C5 and C6": "2 C at 1.39 to 1.40 Å (123° apart) and 1 Cl at 1.74 Å", "C8": "1 H at 1.09 Å, 2 O at 1.40 and 1.44 Å and 1 C at 1.50 Å", "C9": "3 C (2 at 1.40 and 1 at 1.49 Å)", "C10": "1 H at 1.09 Å, 1 O at 1.42 Å and 2 C at 1.50 and 1.53 Å", "C11": "1 H at 1.09 Å, 1 N at 1.46 Å and 2 C at 1.49 and 1.50 Å", "C12": "2 O at 1.21 and 1.33 Å (125° apart) and 1 C at 1.49 Å", "C13": "3 H at 1.09 Å and 1 O at 1.45 Å", "C14": "1 N at 1.46 Å and 3 C (1 at 1.49, 1 at 1.50 and 1 at 1.53 Å)", "H1, H2, H3, H4, H5, H6, H8, H9, H10, H11 and H13": "1 C at 1.08 to 1.09 Å", "H7": "1 O at 0.99 Å, facing 1 N at 1.83 Å (O–H···N 155°)", "H12": "1 N at 1.02 Å, facing 1 Cl at 2.66 Å (N–H···Cl 118°)", "O1": "1 H at 0.99 Å and 1 C at 1.40 Å", "O2 and O4": "2 C at 1.33 to 1.45 Å (109 to 116° apart)", "O3": "1 C at 1.21 Å", "N": "1 H at 1.02 Å and 2 C at 1.46 Å (C–N–C 62°)", "Cl1 and Cl2": "1 C at 1.74 Å"}, "lowest_mixture_of_other_formulas": [{"formula": "(H3O)Cl·3H2O", "space_group": "P2_1", "share_of_atoms": 0.412, "formation_energy_eV_per_atom": -1.045, "structure_is_by_analogy": true}, {"formula": "C", "share_of_atoms": 0.412}, {"formula": "NH4Cl", "space_group": "P-43m", "share_of_atoms": 0.176, "formation_energy_eV_per_atom": -0.706, "structure_is_from": "the Materials Project"}], "energy_above_that_mixture_meV_per_atom": 334}, "structure": {"cell": {"a": 8.94, "b": 9.251, "c": 9.235, "alpha": 80.77, "beta": 84.85, "gamma": 66.64}, "sites": [["C", "2i", -0.0223, 0.2819, 0.0524], ["C", "2i", 0.0265, 0.033, 0.2075], ["C", "2i", 0.0741, 0.1223, 0.0911], ["C", "2i", 0.0936, 0.5116, 0.3533], ["C", "2i", 0.1222, 0.8962, 0.7207], ["C", "2i", 0.1682, 0.6506, 0.8712], ["C", "2i", 0.1765, 0.358, 0.3457], ["C", "2i", 0.191, 0.5751, 0.4304], ["C", "2i", 0.2275, 0.7382, 0.7603], ["C", "2i", 0.3373, 0.3052, 0.4178], ["C", "2i", 0.3934, 0.6639, 0.6939], ["C", "2i", 0.4881, 0.8644, 0.7775], ["C", "2i", 0.5019, 0.1155, 0.7596], ["C", "2i", 0.4735, 0.2768, 0.2994], ["H", "2i", -0.0244, 0.5867, 0.3085], ["H", "2i", 0.0152, 0.3548, 0.9654], ["H", "2i", 0.1022, 0.9095, 0.2422], ["H", "2i", 0.1251, 0.641, 0.52], ["H", "2i", 0.1434, 0.2807, 0.2904], ["H", "2i", 0.1875, 0.067, 0.0309], ["H", "2i", 0.3244, 0.607, 0.2654], ["H", "2i", 0.3651, 0.1983, 0.4979], ["H", "2i", 0.3703, 0.1814, 0.7549], ["H", "2i", 0.4038, 0.6049, 0.5985], ["H", "2i", 0.4347, 0.8198, 0.311], ["H", "2i", 0.4924, 0.605, 0.897], ["H", "2i", 0.4601, 0.9081, 0.1274], ["O", "2i", 0.2515, 0.6751, 0.3361], ["O", "2i", 0.3216, 0.434, 0.4922], ["O", "2i", 0.4158, 0.8811, 0.8952], ["O", "2i", 0.4561, 0.0318, 0.2994], ["N", "2i", 0.4713, 0.4216, 0.2067], ["Cl", "2i", 0.1802, 1.0103, 0.5761], ["Cl", "2i", 0.2781, 0.4467, 0.9136]], "relaxed_in": "r²SCAN+rVV10", "before_relaxation": {"source": "a measured one from the Crystallography Open Database", "space_group": "P-1", "cell": {"a": 9.087, "b": 9.103, "c": 9.667, "alpha": 84.86, "beta": 82.88, "gamma": 69.28}, "sites": [["C", "2i", 0.003, 0.2317, 0.0608], ["C", "2i", 0.021, 0.0195, 0.2291], ["C", "2i", 0.0847, 0.0847, 0.1129], ["C", "2i", 0.11, 0.4868, 0.3507], ["C", "2i", 0.1298, 0.8971, 0.7124], ["C", "2i", 0.1461, 0.6867, 0.8778], ["C", "2i", 0.1933, 0.3362, 0.3453], ["C", "2i", 0.1972, 0.5706, 0.4135], ["C", "2i", 0.2202, 0.7511, 0.7663], ["C", "2i", 0.3458, 0.3036, 0.4057], ["C", "2i", 0.3859, 0.6664, 0.707], ["C", "2i", 0.4764, 0.8813, 0.7829], ["C", "2i", 0.4844, 0.1382, 0.7622], ["C", "2i", 0.4836, 0.2685, 0.2901], ["H", "2i", 0.0092, 0.5348, 0.3192], ["H", "2i", 0.048, 0.2772, 0.9837], ["H", "2i", 0.0789, 0.9204, 0.2677], ["H", "2i", 0.1279, 0.634, 0.49], ["H", "2i", 0.1619, 0.2607, 0.3091], ["H", "2i", 0.1848, 0.0274, 0.0695], ["H", "2i", 0.3093, 0.6147, 0.2524], ["H", "2i", 0.3637, 0.2147, 0.476], ["H", "2i", 0.3711, 0.1921, 0.7637], ["H", "2i", 0.3951, 0.6056, 0.6244], ["H", "2i", 0.4611, 0.8002, 0.2952], ["H", "2i", 0.48, 0.624, 0.885], ["H", "2i", 0.4853, 0.8748, 0.1435], ["O", "2i", 0.2535, 0.6673, 0.3178], ["O", "2i", 0.325, 0.4459, 0.4705], ["O", "2i", 0.4077, 0.9026, 0.898], ["O", "2i", 0.4732, 0.0149, 0.2952], ["N", "2i", 0.4889, 0.4052, 0.1991], ["Cl", "2i", 0.2073, 0.9808, 0.5655], ["Cl", "2i", 0.2407, 0.4956, 0.9424]]}}, "measured": ["Measured at 213 K: a = 9.087 Å, b = 9.103 Å, c = 9.667 Å, α = 84.86°, β = 82.88° and γ = 69.28° (Alves et al., Journal of the Chemical Society, Perkin Transactions 1, 2001; COD 7204232). The relaxed volume is 6.7% smaller. In the measured cell, the relaxed fractional coordinates put the farthest atom 0.68 Å from its measured place."], "notes_on_the_results": {"notes": ["DFT reaches this structure both by itself and after a learned potential has taken the relaxation's first steps. No distortion of lower symmetry was looked for, except any that an order of spins or orbitals brings, so the crystal may be unstable against one.", "The crystal's relaxation moved far from the starting structure.", "Its volume ends 7% smaller than in the measured structure from which it began. The calculation leaves out thermal and zero-point expansion.", "The strongest bonds, judged by their lengths, form separate C₁₄H₁₃O₄NCl₂ groups, and the shortest contact between those is H–O at 2.13 Å. Between atoms other than H it is C–C at 3.08 Å.", "No moments survive from a start with parallel spins.", "The band gap is indirect, from Γ to a point near k = (0.41, 0.18, −0.18). The least direct gap lies at a point near k = (0.35, 0.06, 0.02). Here k is in the reciprocal axes of the conventional cell."]}, "run_times": {"relaxation_and_ground_state": ["The learned potential PET-MAD, first guess at the structure, which DFT may not use (68 atoms): 38 s on 4 vCPUs (AMD EPYC).", "r²SCAN+rVV10 single point, 2 runs (68 atoms, 18 k-points, spin-polarised): 20 to 25 s each on 16 vCPUs.", "r²SCAN+rVV10 relaxation, 5 runs (68 atoms): from 7 s (12 k-points, 2 steps) to 88 s (18 k-points, 18 steps) on 16 vCPUs, summing to 3.6 min.", "r²SCAN+rVV10 single point with band energies, 3 runs (68 atoms, 3×3×3 k-mesh): from 17 s (bands at 30 k-points) to 60 s (bands at 77 k-points) on 16 vCPUs, summing to 1.9 min.", "Together these used 1.7 vCPU-hours."]}}